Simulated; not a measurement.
{"material": "amorphous Si₆₇Nb₂₁Zr₁₂ oxide", "family": "optical oxide films and glasses", "design": {"base": "Si", "second": "Nb", "second_percent": 21, "third": "Zr", "third_percent": 12, "fourth": null, "fourth_percent": 0}, "nominal_atomic_percent": {"Nb": 6.76, "O": 67.79, "Si": 21.58, "Zr": 3.86}, "method": "One cell of this glass, which learned potentials quenched from the melt and DFT then relaxed. One cell's values scatter about the glass's. Springs kept the hot anions from pairing. So fast a quench leaves more disorder than a real glass has, and the composition may really crystallise or unmix. VASP then calculated the cells in r²SCAN+rVV10 at one k-point, without spin. A cell counts as relaxed if no force is over 0.15 eV/Å. A learned potential proposes how the ions follow a strain or a field, and directions in which it slides are pinned. That can leave one cell's modulus a fifth too high. The moduli are Voigt's averages, an upper bound. Neighbours are counted within 1.32 times the cation's usual distance to its three nearest anions, and their means are over the cations. The mean bond length averages each kind of bond's median. The formation energy is from the elements' crystals and molecules, whose runs had their own cutoff and k-meshes, with no correction. The electrons' responses are plain r²SCAN's. The spectrum is of independent electrons on a finer mesh, with the empty bands raised by HSE06's shift. Tauc's line is fitted where α is 30,000 to 200,000 per cm, and no gap is given where it ends well below the cells' lowest transitions. The index is at 633 nm, from ε∞ in a finite field, with that spectrum's dispersion.", "check_against_measurements": {"summary": "Against measurements on dense films and bulk glasses of oxides and oxynitrides, this method's mean error, and its root-mean-square error in a change, were: density 1% low and 5% (45 cases); Young's modulus 18% low and 21% (29 cases); index 1% high and 3% (34 cases); dielectric constant κ 3% low and 37% (76 cases); Tauc gap 13% low and 23% (31 cases, and 1 with no value). Over amorphous materials of all sorts, they were 1% high and 2% for 50 bond lengths, and 1% high and 13% for 53 coordination numbers. No formation energy or thermal conductivity was compared.", "properties": {"density": {"bar": "met", "least_change_taken_as_resolved": "12%"}, "Young's modulus": {"bar": "missed, with an error in a change of 21% (23% among films), against a bar of 11% and 64% for predicting no change", "least_change_taken_as_resolved": "26%"}, "refractive index": {"bar": "missed, with an error in a change of 4.1% among films, against a bar of 3.5% and 19% for predicting no change", "least_change_taken_as_resolved": "7%"}, "dielectric constant κ": {"bar": "missed, with an error in a change of 37% (45% among films), against a bar of 15% and 90% for predicting no change", "least_change_taken_as_resolved": "57%"}, "Tauc gap": {"bar": "missed, with an error in a change of 23%, against a bar of 9% and 39% for predicting no change", "least_change_taken_as_resolved": "26%"}, "mean bond length": {"bar": "missed, with an error in a change of 2.7% among films, against a bar of 2% and 22% for predicting no change", "least_change_taken_as_resolved": "4%"}, "mean coordination number": {"bar": "missed, with an error in a change of 13% (15% among films), against a bar of 10% and 69% for predicting no change", "least_change_taken_as_resolved": "17%"}}}, "atoms_in_the_cell": {"Nb": 6, "O": 65, "Si": 21, "Zr": 4}, "density_g_per_cm3": 3.03, "youngs_modulus_gpa": 72.416, "mean_coordination": 4.452, "mean_bond_length_angstrom": 1.769, "formation_energy_ev_per_atom": -3.025, "static_dielectric_constant": 7.648, "refractive_index": 1.69, "tauc_gap_ev": 4.603, "bulk_modulus_gpa": 40.966, "shear_modulus_gpa": 30.039, "electronic_dielectric_constant": 2.783, "hse06_gap_between_levels_at_gamma_ev": 4.61, "failures": [], "structure_from_the_learned_potential": {"cubic_cell_side_angstrom": 11.203, "positions_angstrom": {"Nb": [[0.307, 2.03, 3.783], [1.95, 4.653, 4.688], [0.75, 8.22, 1.666], [10.499, 7.456, 4.821], [8.838, 9.99, 0.302], [2.711, 10.767, 10.626]], "O": [[1.254, 6.821, 0.563], [10.462, 2.112, 10.355], [3.937, 3.386, 2.03], [6.064, 2.17, 7.238], [5.816, 5.172, 2.574], [6.589, 10.786, 7.012], [1.465, 7.612, 8.683], [4.564, 10.519, 10.667], [5.437, 1.603, 9.775], [4.134, 3.483, 8.507], [0.781, 6.002, 4.951], [1.849, 2.458, 7.851], [6.187, 0.918, 4.723], [11.173, 9.612, 7.978], [4.183, 0.636, 6.377], [9.002, 0.67, 0.97], [3.661, 5.958, 1.324], [10.574, 9.303, 4.51], [9.252, 3.301, 1.12], [1.264, 3.846, 3.144], [3.452, 5.277, 3.786], [2.525, 1.198, 0.156], [0.098, 1.82, 1.681], [10.924, 7.25, 2.9], [7.111, 7.353, 2.094], [3.855, 9.3, 6.878], [3.191, 6.299, 10.059], [9.589, 10.459, 9.895], [3.836, 7.673, 4.855], [2.21, 8.482, 2.876], [7.19, 5.323, 0.294], [10.52, 3.325, 7.907], [8.565, 1.709, 8.596], [5.905, 7.68, 6.525], [1.969, 1.466, 3.25], [8.944, 4.162, 9.775], [8.98, 10.411, 6.242], [8.728, 7.355, 5.205], [10.083, 7.454, 9.142], [10.404, 9.263, 1.152], [1.939, 5.006, 8.218], [6.806, 9.104, 4.184], [8.388, 5.155, 2.679], [8.067, 8.77, 8.127], [1.923, 4.271, 0.259], [1.987, 10.929, 8.901], [3.538, 10.192, 4.386], [7.142, 10.872, 10.175], [3.067, 4.016, 6.111], [1.793, 9.56, 0.419], [3.638, 6.76, 7.417], [5.943, 0.881, 1.128], [7.657, 6.333, 9.131], [0.656, 2.948, 5.59], [10.896, 0.588, 4.785], [11.134, 0.888, 7.444], [4.853, 8.735, 2.562], [6.465, 3.985, 9.256], [7.468, 2.64, 2.888], [10.995, 7.475, 6.651], [8.707, 11.145, 3.679], [7.253, 9.895, 1.745], [8.215, 8.32, 10.773], [1.782, 10.728, 6.295], [9.906, 3.137, 3.661]], "Si": [[3.631, 8.75, 3.64], [7.546, 4.942, 9.957], [4.318, 7.819, 6.412], [0.94, 10.842, 7.661], [4.26, 4.913, 2.411], [0.402, 2.42, 7.14], [2.809, 3.737, 7.68], [6.504, 8.742, 2.629], [9.997, 1.938, 0.701], [5.825, 0.407, 10.811], [5.575, 2.779, 8.675], [2.569, 6.447, 8.58], [7.129, 5.766, 1.858], [3.345, 10.539, 5.959], [5.802, 0.855, 6.285], [8.473, 7.708, 9.296], [9.597, 2.83, 9.159], [8.745, 3.576, 2.638], [0.004, 8.011, 8.142], [9.713, 10.687, 4.818], [2.496, 5.77, 0.222]], "Zr": [[7.415, 8.821, 6.048], [2.186, 2.676, 1.482], [8.284, 10.974, 8.376], [7.037, 0.748, 2.892]]}}, "structure_relaxed_by_dft": {"cubic_cell_side_angstrom": 11.183, "positions_angstrom": {"Nb": [[0.316, 2.007, 3.773], [1.95, 4.632, 4.688], [0.738, 8.208, 1.669], [10.453, 7.417, 4.795], [8.815, 9.985, 0.302], [2.714, 10.726, 10.6]], "O": [[1.245, 6.814, 0.561], [10.449, 2.115, 10.331], [3.94, 3.383, 2.027], [6.059, 2.194, 7.224], [5.813, 5.18, 2.588], [6.583, 10.784, 7.015], [1.449, 7.586, 8.641], [4.567, 10.465, 10.632], [5.43, 1.58, 9.744], [4.123, 3.478, 8.513], [0.785, 5.988, 4.945], [1.844, 2.431, 7.841], [6.199, 0.932, 4.722], [11.126, 9.584, 7.931], [4.18, 0.648, 6.368], [8.97, 0.692, 0.965], [3.655, 5.952, 1.323], [10.557, 9.266, 4.497], [9.259, 3.315, 1.121], [1.268, 3.826, 3.14], [3.451, 5.268, 3.791], [2.554, 1.183, 0.15], [0.107, 1.794, 1.675], [10.888, 7.212, 2.878], [7.116, 7.356, 2.118], [3.846, 9.284, 6.862], [3.179, 6.274, 10.029], [9.594, 10.446, 9.874], [3.83, 7.659, 4.839], [2.188, 8.456, 2.886], [7.193, 5.325, 0.316], [10.503, 3.332, 7.889], [8.538, 1.727, 8.583], [5.9, 7.667, 6.515], [1.987, 1.456, 3.244], [8.935, 4.176, 9.762], [8.964, 10.403, 6.22], [8.673, 7.354, 5.17], [10.053, 7.432, 9.135], [10.366, 9.271, 1.172], [1.923, 4.98, 8.183], [6.763, 9.143, 4.175], [8.39, 5.157, 2.702], [8.052, 8.765, 8.114], [1.908, 4.262, 0.265], [1.963, 10.9, 8.888], [3.54, 10.183, 4.372], [7.151, 10.85, 10.161], [3.08, 3.976, 6.096], [1.792, 9.543, 0.439], [3.625, 6.737, 7.392], [5.924, 0.874, 1.122], [7.617, 6.328, 9.115], [0.655, 2.943, 5.582], [10.9, 0.574, 4.793], [11.091, 0.885, 7.437], [4.832, 8.721, 2.538], [6.449, 3.972, 9.282], [7.46, 2.64, 2.873], [10.921, 7.437, 6.63], [8.72, 11.119, 3.645], [7.234, 9.886, 1.733], [8.19, 8.312, 10.76], [1.774, 10.713, 6.279], [9.898, 3.112, 3.66]], "Si": [[3.617, 8.737, 3.627], [7.531, 4.944, 9.955], [4.311, 7.801, 6.397], [0.924, 10.815, 7.643], [4.257, 4.912, 2.417], [0.397, 2.414, 7.126], [2.807, 3.71, 7.665], [6.48, 8.741, 2.624], [9.985, 1.943, 0.698], [5.814, 0.385, 10.783], [5.568, 2.776, 8.671], [2.554, 6.42, 8.551], [7.132, 5.769, 1.879], [3.341, 10.53, 5.946], [5.802, 0.872, 6.282], [8.445, 7.698, 9.283], [9.581, 2.843, 9.142], [8.743, 3.575, 2.639], [11.166, 7.982, 8.114], [9.712, 10.661, 4.8], [2.485, 5.763, 0.224]], "Zr": [[7.401, 8.81, 6.032], [2.196, 2.662, 1.473], [8.299, 10.964, 8.352], [7.029, 0.744, 2.882]]}}, "run_times": ["melt and quench on the learned potential PET-MAD-S 1.6 (with VASP's single points, to correct its pressure), 6 runs (96 to 103 atoms): 3,227 to 9,512 s each on 4 vCPUs (AMD EPYC, Intel Xeon).", "r²SCAN+rVV10 relaxation in VASP, 6 runs (96 to 103 atoms): 293 to 1,537 s each on 16 vCPUs (AMD EPYC, Intel Xeon).", "r²SCAN response to a field in VASP, 4 runs (96 to 103 atoms): 1,282 to 3,443 s each on 16 vCPUs (AMD EPYC, Intel Xeon).", "r²SCAN response to a field in VASP (again, by damped steps, as the Born charges had missed their sum rule), 3 runs (96 atoms): 1,475 to 3,575 s each on 16 vCPUs (AMD EPYC, Intel Xeon).", "r²SCAN+rVV10 force constants in VASP, 4 runs (96 to 103 atoms): 624 to 1,210 s each on 16 vCPUs (AMD EPYC).", "r²SCAN+rVV10 elastic constants in VASP, 6 runs (96 to 103 atoms): 810 to 1,638 s each on 16 vCPUs (AMD EPYC).", "HSE06 levels in VASP, 4 runs (96 to 103 atoms): 163 to 248 s each on 16 vCPUs (AMD EPYC, Intel Xeon).", "r²SCAN optical spectrum in VASP, 4 runs (96 to 103 atoms): 522 to 1,001 s each on 16 vCPUs (AMD EPYC)."]}